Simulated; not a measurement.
{"material": "amorphous SiO₂/largely crystalline HfO₂ with an oxide layer of 50% B and 50% P", "family": "dipole layers between amorphous silica and largely crystalline hafnia", "design": {"dopant": "P", "codopant": "B", "share": 50}, "added_cations_1e14_per_cm2": {"B": 3.63, "P": 3.63}, "method": "Learned potentials made this structure. NEP89 quenched the two films, and PET-MAD relaxed them, and then, with every mass set to 25 u, melted the middle of the stack at 5000 K, held it at 3200 K for 4.5 ps, cooled it to 1400 K in 9 ps and then to 100 K, and relaxed it. r²SCAN at 500 eV (PAW, Γ point, dipole correction) then relaxed it for up to 12 steps, towards 0.12 eV/Å. Atoms tagged 0 stayed where the potentials put them, and those tagged 2 moved as one body. The undoped stacks' and crystalline oxides' values were calculated beforehand in the DFT code, with the same PAW files. A threshold shift is the vacuum step of a blank, which is the same stack with a layer of HfO₂, less this stack's. In trials with P alone, no chain of bonds joined the silica to the hafnia in 3 of 16 cells. The shift of such a cell is that of two separate faces with the oxide between them, and not of a bonded gate stack.", "check_against_measurements": "This method missed its check: for six elements, differences between mean shifts were 0.32 V off, where 0.25 was allowed and predicting no change gives 0.44. That supports a large change's direction, and not its size. The other quantities are unchecked. No measured shift was compared for B. No measured shift was compared for P.", "limits": "There is no silicon channel, gate metal or fixed charge, and the layer was put at the interface by hand. The potentials have no explicit long-range electrostatics. PET-MAD's energies favour large dipoles more than r²SCAN's do, so it probably exaggerates differences between layers. The slab's free faces can set its gap. The melt's height is fixed by an assumed volume for each oxide, which the added thickness mostly repeats.", "note": "This is one small glass. Its step scatters from glass to glass by 0.6 to 1.2 V, depending on the layer, so only the mean of many is a prediction. A state's shares are as the DFT code divides it among the atoms, and another division would give other shares.", "zero_of_the_shifts": "The blank only adds HfO₂ to HfO₂, which should shift nothing, yet its vacuum step lies 0.26 ± 0.05 V from that of the stack with no layer, for an unknown cause. So the zero of these shifts is unsure by about that much, and those from the blank were mostly more negative than the measured ones.", "threshold_shift_of_all_cells_V": {"mean": -0.343, "standard_error": 0.113, "cells": 126, "mean_from_the_stack_with_no_layer": -0.078}, "r2SCAN": {"vacuum_step_hafnia_less_silica_eV": -1.478, "slab_gap_eV": 4.446, "highest_filled_state_shares": {"Si": 0.0, "O": 0.95, "Hf": 0.05, "P": 0.0, "B": 0.0}, "lowest_empty_state_shares": {"Si": 0.0, "O": 0.41, "Hf": 0.58, "P": 0.0, "B": 0.01}, "threshold_shift_V": -0.375, "largest_force_left_eV_per_angstrom": 0.173, "dopants": {"B": {"effective_coordination_number": 2.96, "oxygen_bond_angstrom": 1.373, "share_of_its_oxygens_on_Si": 0.09, "share_of_its_oxygens_on_Hf": 0.82}, "P": {"effective_coordination_number": 3.9, "oxygen_bond_angstrom": 1.532, "share_of_its_oxygens_on_Si": 0.14, "share_of_its_oxygens_on_Hf": 0.64}}, "Si_O_Si_bridges": 46, "oxygens_on_one_Si": 4, "O_O_bonds": 0}, "structure_from_the_learned_potentials": {"cell_angstrom": [10.5, 10.5, 29.0], "elements": "Si Si Si O O O O O Si O O O O O O O O O Si O Si O O O Si O O O O O Si O Si O O Si Si O Si Si Si O O O Si O O O Si O O Si O Si Si O O O O O O O O Si O O O Si Si O Si Si Hf O O Hf Hf O Hf O O O O O O Hf O Hf O Hf Hf O O Hf Hf O O O O Hf O O Hf O O O O Hf Hf Hf O Hf O O O O O Hf O O O O O Hf O Hf Hf O Hf O O O Hf O Hf O O O O O Hf O O O O O O O P P O O O O B B O O O O O B B P O O P O", "tags": "101000110010010110110100101010110101100011110110011011010001100101011000122122212221121222221212122211121121112211112121112121221111222221211121111111111111111111111111", "positions_angstrom": [[3.568, 8.436, 12.291], [5.356, 6.507, 5.668], [5.515, 1.594, 9.048], [4.18, 5.397, 5.507], [1.628, 4.806, 5.435], [1.114, 8.47, 7.602], [4.815, 2.35, 10.348], [4.853, 4.301, 12.229], [8.049, 5.33, 5.88], [6.78, 2.412, 8.333], [10.027, 9.533, 12.141], [6.089, 2.103, 5.816], [2.906, 4.525, 7.731], [3.531, 2.069, 12.813], [0.042, 10.028, 5.803], [8.453, 1.023, 12.416], [3.65, 6.872, 11.819], [6.75, 5.894, 5.075], [2.92, 5.599, 8.899], [8.622, 2.907, 16.478], [1.043, 8.726, 6.01], [5.626, 8.118, 9.528], [2.514, 9.02, 5.451], [9.442, 9.755, 8.136], [0.442, 1.831, 9.334], [4.476, 9.098, 7.354], [2.234, 9.32, 12.058], [7.927, 3.803, 6.388], [3.527, 0.366, 14.667], [8.487, 1.21, 6.585], [9.051, 3.765, 10.394], [0.839, 0.758, 10.491], [0.017, 8.71, 8.76], [10.305, 4.262, 11.31], [3.513, 2.834, 5.794], [0.883, 9.843, 11.312], [8.493, 9.889, 12.53], [0.571, 7.324, 5.349], [4.574, 1.642, 6.167], [4.758, 7.742, 8.188], [4.789, 2.683, 11.956], [9.44, 2.382, 9.646], [6.027, 0.192, 9.694], [6.077, 2.022, 12.656], [0.358, 5.767, 5.788], [1.471, 3.053, 9.662], [0.901, 8.846, 10.055], [5.62, 6.753, 7.251], [9.351, 6.058, 8.314], [1.518, 5.631, 9.719], [8.784, 4.923, 9.321], [4.083, 9.208, 5.773], [7.847, 3.465, 11.422], [1.276, 4.326, 10.673], [9.804, 0.37, 7.007], [9.602, 7.413, 9.099], [4.896, 7.964, 5.049], [0.142, 5.61, 7.409], [4.504, 1.344, 7.772], [7.411, 9.262, 11.435], [4.074, 5.156, 9.946], [0.369, 1.413, 7.712], [4.37, 0.25, 5.35], [7.64, 2.376, 12.592], [9.456, 5.36, 5.053], [2.36, 4.505, 11.854], [3.315, 7.041, 8.354], [3.763, 5.288, 11.531], [6.006, 9.328, 10.581], [8.207, 6.273, 7.2], [3.06, 4.377, 6.108], [7.349, 2.369, 6.797], [4.94, 7.881, 19.648], [10.002, 5.223, 23.895], [6.505, 8.03, 23.95], [7.859, 10.442, 19.789], [1.255, 9.181, 23.519], [10.004, 10.472, 23.896], [8.252, 3.93, 23.524], [3.725, 8.264, 13.898], [1.254, 7.711, 22.129], [1.252, 5.186, 21.937], [3.002, 5.223, 23.891], [3.497, 9.713, 18.506], [9.828, 8.393, 16.592], [3.004, 1.347, 22.421], [9.911, 0.197, 16.28], [8.255, 9.18, 23.524], [6.5, 2.78, 23.951], [6.502, 1.344, 22.426], [1.253, 3.931, 23.519], [8.251, 2.459, 22.137], [7.282, 8.054, 16.436], [3.004, 6.597, 22.421], [7.979, 9.982, 16.011], [4.762, 10.436, 21.938], [5.901, 9.597, 19.459], [3.004, 8.033, 23.946], [4.759, 5.187, 21.939], [4.754, 3.93, 23.521], [1.498, 9.546, 16.255], [3.076, 7.984, 20.465], [8.758, 4.853, 19.755], [8.254, 7.71, 22.135], [3.626, 1.41, 17.181], [5.66, 4.855, 17.595], [8.252, 5.183, 21.941], [3.534, 5.896, 17.177], [5.238, 4.583, 19.815], [3.469, 9.841, 16.448], [4.756, 7.711, 22.133], [10.001, 1.344, 22.424], [3.441, 7.748, 16.097], [7.068, 3.978, 19.724], [8.38, 8.588, 19.306], [9.836, 3.485, 18.989], [8.252, 10.434, 21.941], [9.934, 7.705, 18.783], [6.503, 5.221, 23.898], [9.669, 0.968, 19.862], [1.977, 6.716, 14.53], [0.665, 9.2, 18.928], [1.252, 10.436, 21.937], [8.734, 6.563, 16.106], [10.006, 8.032, 23.947], [4.669, 0.952, 19.345], [4.757, 9.181, 23.522], [1.251, 2.46, 22.13], [2.094, 9.617, 20.111], [7.212, 1.16, 15.229], [6.452, 1.317, 20.331], [9.994, 6.456, 20.301], [6.505, 6.594, 22.425], [4.754, 2.461, 22.131], [10.002, 6.595, 22.422], [6.504, 10.471, 23.9], [3.005, 10.473, 23.889], [5.292, 7.489, 17.651], [3.001, 2.783, 23.945], [4.471, 2.898, 19.318], [9.779, 1.787, 18.02], [2.954, 0.955, 20.333], [10.004, 2.782, 23.948], [8.917, 6.014, 17.944], [10.331, 5.98, 15.174], [7.996, 0.577, 17.852], [2.976, 3.887, 17.178], [8.219, 9.425, 14.068], [2.67, 1.433, 13.971], [7.611, 2.601, 15.413], [7.169, 5.453, 15.574], [4.659, 5.298, 15.447], [2.584, 2.572, 15.157], [6.18, 3.249, 15.723], [1.113, 6.268, 15.541], [5.991, 8.348, 16.871], [1.329, 1.084, 13.492], [3.841, 5.957, 19.117], [8.059, 3.131, 14.024], [5.604, 9.597, 16.466], [4.807, 9.281, 11.687], [3.027, 7.54, 14.8], [0.177, 9.558, 16.364], [2.588, 2.498, 16.757], [1.217, 2.068, 17.276], [1.538, 6.156, 16.836], [5.912, 4.765, 16.108], [6.269, 6.548, 20.302]]}, "structure_after_r2SCAN": {"cell_angstrom": [10.5, 10.5, 29.0], "elements": "Si Si Si O O O O O Si O O O O O O O O O Si O Si O O O Si O O O O O Si O Si O O Si Si O Si Si Si O O O Si O O O Si O O Si O Si Si O O O O O O O O Si O O O Si Si O Si Si Hf O O Hf Hf O Hf O O O O O O Hf O Hf O Hf Hf O O Hf Hf O O O O Hf O O Hf O O O O Hf Hf Hf O Hf O O O O O Hf O O O O O Hf O Hf Hf O Hf O O O Hf O Hf O O O O O Hf O O O O O O O P P O O O O B B O O O O O B B P O O P O", "tags": "101000110010010110110100101010110101100011110110011011010001100101011000122122212221121222221212122211121121112211112121112121221111222221211121111111111111111111111111", "positions_angstrom": [[3.597, 8.475, 12.35], [5.356, 6.507, 5.668], [5.517, 1.61, 9.02], [4.18, 5.397, 5.507], [1.628, 4.806, 5.435], [1.114, 8.47, 7.602], [4.844, 2.495, 10.212], [4.795, 4.326, 12.234], [8.049, 5.33, 5.88], [6.78, 2.412, 8.333], [10.056, 9.567, 12.09], [6.089, 2.103, 5.816], [2.906, 4.525, 7.731], [3.363, 2.115, 12.368], [0.042, 10.028, 5.803], [8.345, 0.974, 12.213], [3.689, 6.896, 11.97], [6.75, 5.894, 5.075], [2.88, 5.61, 8.896], [8.525, 2.926, 16.287], [1.043, 8.726, 6.01], [5.587, 8.121, 9.536], [2.514, 9.02, 5.451], [9.442, 9.755, 8.136], [0.458, 1.866, 9.308], [4.476, 9.098, 7.354], [2.292, 9.318, 11.982], [7.927, 3.803, 6.388], [3.545, 0.485, 14.208], [8.487, 1.21, 6.585], [9.015, 3.754, 10.349], [0.898, 0.783, 10.413], [0.017, 8.71, 8.76], [10.233, 4.268, 11.304], [3.513, 2.834, 5.794], [0.931, 9.917, 11.303], [8.496, 9.856, 12.366], [0.571, 7.324, 5.349], [4.574, 1.642, 6.167], [4.758, 7.742, 8.188], [4.753, 2.748, 11.808], [9.445, 2.381, 9.619], [5.947, 0.22, 9.746], [5.971, 2.014, 12.564], [0.358, 5.767, 5.788], [1.445, 3.114, 9.672], [0.888, 8.88, 10.057], [5.62, 6.753, 7.251], [9.351, 6.058, 8.314], [1.467, 5.664, 9.702], [8.764, 4.922, 9.293], [4.083, 9.208, 5.773], [7.739, 3.431, 11.276], [1.212, 4.381, 10.683], [9.804, 0.37, 7.007], [9.603, 7.411, 9.099], [4.896, 7.964, 5.049], [0.142, 5.61, 7.409], [4.504, 1.344, 7.772], [7.467, 9.182, 11.269], [3.999, 5.216, 9.999], [0.369, 1.413, 7.712], [4.37, 0.25, 5.35], [7.543, 2.324, 12.425], [9.456, 5.36, 5.053], [2.265, 4.615, 11.885], [3.315, 7.041, 8.354], [3.7, 5.337, 11.584], [5.998, 9.319, 10.569], [8.207, 6.273, 7.2], [3.06, 4.377, 6.108], [7.349, 2.369, 6.797], [5.367, 7.654, 19.384], [10.434, 5.05, 23.545], [6.938, 7.857, 23.6], [8.353, 10.172, 19.454], [1.688, 9.008, 23.169], [10.436, 10.3, 23.546], [8.685, 3.758, 23.174], [3.615, 8.377, 14.001], [1.686, 7.538, 21.779], [1.684, 5.014, 21.587], [3.435, 5.05, 23.54], [3.831, 9.904, 18.093], [9.99, 8.365, 16.116], [3.436, 1.175, 22.07], [9.965, 0.197, 15.92], [8.688, 9.007, 23.174], [6.933, 2.608, 23.601], [6.935, 1.171, 22.076], [1.686, 3.758, 23.169], [8.684, 2.287, 21.787], [7.387, 8.056, 16.309], [3.437, 6.424, 22.071], [8.05, 9.959, 15.799], [5.194, 10.264, 21.588], [6.336, 9.328, 19.124], [3.437, 7.86, 23.596], [5.191, 5.015, 21.589], [5.186, 3.758, 23.171], [1.586, 9.642, 15.798], [3.537, 8.098, 20.118], [8.784, 4.94, 19.427], [8.687, 7.537, 21.785], [3.454, 1.472, 16.595], [5.934, 4.806, 17.383], [8.685, 5.011, 21.59], [3.586, 5.904, 17.059], [5.489, 4.263, 19.471], [3.551, 9.962, 16.024], [5.189, 7.539, 21.782], [10.434, 1.172, 22.073], [3.344, 7.768, 16.157], [7.283, 3.737, 19.689], [8.981, 8.44, 18.856], [9.838, 3.508, 18.71], [8.685, 10.262, 21.591], [10.493, 7.39, 18.302], [6.935, 5.048, 23.548], [10.075, 0.818, 19.422], [2.098, 6.533, 14.568], [1.164, 8.916, 18.452], [1.684, 10.264, 21.587], [8.802, 6.605, 15.774], [10.439, 7.86, 23.597], [5.152, 0.7, 19.214], [5.19, 9.008, 23.171], [1.684, 2.287, 21.78], [2.458, 9.616, 19.648], [7.141, 1.126, 15.088], [6.942, 1.078, 20.045], [10.363, 6.275, 19.919], [6.937, 6.422, 22.074], [5.187, 2.289, 21.781], [10.435, 6.423, 22.072], [6.936, 10.298, 23.55], [3.437, 10.301, 23.539], [5.38, 7.386, 17.366], [3.434, 2.61, 23.595], [4.963, 2.579, 18.708], [9.832, 1.854, 17.702], [3.365, 0.92, 20.049], [10.436, 2.61, 23.598], [9.002, 6.0, 17.572], [10.43, 5.771, 15.064], [8.13, 0.52, 17.607], [2.977, 3.953, 16.711], [8.181, 9.36, 13.874], [2.584, 1.466, 13.556], [7.55, 2.568, 15.211], [7.234, 5.476, 15.256], [4.736, 5.429, 15.344], [2.395, 2.665, 14.648], [6.139, 3.297, 15.412], [1.137, 6.153, 15.52], [6.048, 8.292, 16.594], [1.271, 0.983, 13.085], [4.083, 5.802, 18.97], [8.057, 3.049, 13.828], [5.625, 9.478, 16.075], [4.898, 9.246, 11.78], [2.986, 7.526, 14.866], [0.262, 9.576, 15.927], [2.494, 2.591, 16.247], [1.117, 2.28, 16.809], [1.45, 6.222, 16.884], [6.011, 4.807, 15.872], [6.78, 6.317, 19.915]]}, "run_times": ["melt and quench of 2 cells with the learned potential PET-MAD, 64 runs (168 atoms): 2,124 to 6,098 s each on 4 vCPUs (AMD EPYC, Intel Xeon).", "r²SCAN relaxation, 128 runs (168 atoms): 118 to 1,279 s each on 16 vCPUs (AMD EPYC, Intel Xeon).", "HSE06 single point, 4 runs (168 atoms): 417 to 1,063 s each on 16 vCPUs (AMD EPYC, Intel Xeon)."]}